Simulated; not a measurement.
{"formula": "Sr2Pt3CuAl4", "space_group": "P-4m2", "property": "orbital make-up of the electronic states", "method": {"name": "r²SCAN, with Löwdin's projections of the states", "program": "our DFT code", "known_error": "In our tests on 61 crystals, our DFT code and VASP agreed within 0.05 eV on a centre and 1 point on a share nine times in ten, but another choice of orbitals often changes a share by 10 to 60% of itself, and typically moves a centre by 0.1 eV, or by 0.3 for an early metal's d and 0.7 for a metal's p."}, "notes": ["Our DFT code projects the states on free atoms' orbitals, made orthogonal by Löwdin's method, and our own script averages over energy, so counts and shares are approximate.", "A shell's centre is the mean energy of the middle 80% of its filled states, over all its element's atoms, and its marks are the means around their 10% and 90% points. Its count includes its share of the bonds, so a formally empty shell has one too.", "Energies are from the Fermi level, and states are counted down to −12 eV, or −17 for Al 3p. A shell may have gaps between its marks, so its centre is a mean and needn't be a level. Weight in a distant band can pull a mark far out, and the centre too.", "Densities of states are of both spins, and are converged to about 5%, except beside narrow peaks and in dips. Those at the Fermi level are averaged over about 0.1 eV, so beside a steep edge they take in its tail.", "The rest of the states lies in shells that aren't named, such as most elements' outer s, or in no orbital, as between the atoms. Most metals' empty p shells aren't projected on, so their neighbours' counts and shares take in part of that weight.", "The empty d shell of Sr is projected on for the shares, and not for the counts.", "The d shell of Sr is wide enough to take in part of the neighbours' states, so its weight at the Fermi level can be too high.", "These states are calculated without spin–orbit coupling, which would split Pt 5d."], "structure": {"cell": {"a": 4.385, "c": 10.192}, "sites": [["Sr", "2g", 0, 0.5, 0.2436], ["Pt", "1a", 0, 0, 0], ["Pt", "2g", 0, 0.5, 0.6301], ["Cu", "1b", 0.5, 0.5, 0], ["Al", "1c", 0.5, 0.5, 0.5], ["Al", "1d", 0, 0, 0.5], ["Al", "2g", 0, 0.5, 0.8818]], "relaxed_in": "r²SCAN", "starting_structure": "a calculated one from the Alexandria database"}, "values": {"filled_shells": {"Pt 5d": {"electrons_per_atom": 9.2, "centre_eV": -3.77, "lower_mark_eV": -5.0, "upper_mark_eV": -2.5}, "Cu 3d": {"electrons_per_atom": 9.8, "centre_eV": -3.37, "lower_mark_eV": -4.2, "upper_mark_eV": -2.8}, "Al 3p": {"electrons_per_atom": 2.3, "centre_eV": -3.15, "lower_mark_eV": -6.3, "upper_mark_eV": -0.4}}, "states_at_the_fermi_level_per_eV_per_atom": 0.48, "mean_states_per_eV_per_atom_in_ranges_from_the_fermi_level": {"−1.5 to 0 eV": 0.38, "−0.3 to 0 eV": 0.47, "0 to 0.3 eV": 0.52, "0 to 1.5 eV": 0.44}, "shares_at_the_fermi_level_percent": {"Al 3p": 45, "Sr 4d": 21, "Pt 5d": 16, "Cu 3d": 2, "the rest": 16}, "states_at_the_fermi_level_per_eV_per_atom_of_its_element": {"Sr 4d": 0.49, "Pt 5d": 0.25, "Cu 3d": 0.1, "Al 3p": 0.54}}, "ground_state": {"method": "r²SCAN", "program": "our DFT code", "energy_above_hull_meV_per_atom": 19, "magnetic_order": "none"}, "notes_on_the_results": {"notes": ["Within 1.5 eV of the Fermi level the density of states, per eV and atom and averaged over about 0.1 eV, is highest (0.57) at +0.35 eV. Within 1.5 eV of the Fermi level it is lowest (0.27) at the lower end of that range."]}, "run_times": {"this_property": ["Our DFT code, r²SCAN single point with density of states, 2 runs (10 atoms, 256 k-points, 1,575-point k-mesh for the density of states): 27 to 31 s each on 16 vCPUs (AMD EPYC).", "Of these, the runs added for the analysis of the shells (methods run: r²SCAN) used 7.2 vCPU-minutes.", "Of these, the runs added for the analysis of the Fermi level (methods run: r²SCAN) used 8.3 vCPU-minutes.", "A calculation may also rest on runs that weren't added for it."]}}